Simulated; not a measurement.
{"formula": "PbTiO3", "space_group": "R-3c", "property": "effective masses", "method": {"name": "r²SCAN without spin–orbit coupling or phonons, as the bare bands' conductivity masses, averaged over each edge's carriers at 300 K", "program": "The DFT code and BoltzTraP2 26.3.1", "known_error": "In our tests against HSE06 with spin–orbit coupling, r²SCAN's mean masses were 8% off for the electrons of 12 semiconductors and 13% off for the holes of nine, which were mostly too light."}, "notes": ["A carrier's mass is the harmonic mean over directions.", "The distance to the next band is the least at one k-point, among the states within 0.1 eV of the edge.", "Spin–orbit coupling on its heavy atoms can change the masses markedly.", "Coordinates of k are in the reciprocal axes of the conventional cell.", "The remaining notes are on the crystal's structure and ground state.", "A real form can lie above another if it is made at high pressure or temperature. DFT can also misrank two forms, as r²SCAN puts rutile above anatase, and hcp Co above bcc.", "The gap in r²SCAN is typically 20 to 30% too narrow, by our tests."], "caution": "The crystal's structure or ground state is in some doubt; see the notes after the results.", "structure": {"cell": {"a": 5.567, "c": 13.618}, "sites": [["Pb", "6a", 0, 0, 0.25], ["Ti", "6b", 0, 0, 0], ["O", "18e", 0.4816, 0, 0.25]], "relaxed_in": "r²SCAN", "starting_structure": "a calculated one from the Open Quantum Materials Database"}, "values": {"electron_mass_mₑ": 0.77, "electron_masses_by_direction_mₑ": {"in the ab plane": 0.77, "along c": 0.76}, "electron_density_of_states_mass_mₑ": 6.3, "effective_density_of_conduction_states_at_300_K_per_cm3": 3.9e+20, "conduction_bottom_at": "Γ", "distance_to_the_next_conduction_band_eV": 0.0, "hole_mass_mₑ": 0.53, "hole_masses_by_direction_mₑ": {"in the ab plane": 0.54, "along c": 0.5}, "hole_density_of_states_mass_mₑ": 1.2, "effective_density_of_valence_states_at_300_K_per_cm3": 3.3e+19, "valence_top_at": "zone-boundary point k = (0, 0.5, 1)", "distance_to_the_next_valence_band_eV": 0.47}, "ground_state": {"method": "r²SCAN", "program": "dft", "energy_above_hull_meV_per_atom": 29, "magnetic_order": "none"}, "notes_on_the_results": {"notes": ["The conduction band comes within 0.02 eV of its bottom at the zone-boundary point k = (0, 0.5, 1) too.", "Three bands meet at the conduction bottom, to within 5 meV.", "The remaining notes are on the crystal's structure and ground state.", "The crystal lies 29 meV per atom above another structure of this formula, a measured one (COD 2107521) in space group P4mm."]}, "run_times": {"this_property": ["r²SCAN single point with band energies (10 atoms, 4×4×4 k-mesh, bands at 49 k-points): 8 s on 4 vCPUs (AMD EPYC).", "r²SCAN single point with band energies, 5 runs (10 atoms, 4×4×4 k-mesh): from 7 s (bands at 257 k-points) to 12 s (bands at 320 k-points) on 16 vCPUs (AMD EPYC), summing to 44 s.", "BoltzTraP2, band interpolation and Boltzmann transport (10 atoms, 4 bands, 761 irreducible k-points): 33 s on 4 vCPUs (AMD EPYC).", "Together these used 14 vCPU-minutes."]}}